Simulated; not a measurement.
{"formula": "C20H16MnN6O10", "space_group": "P-1", "property": "magnetocrystalline anisotropy and orbital moments", "method": {"name": "r²SCAN with spin–orbit coupling, in the projected form, by second variation", "program": "dft", "known_error": "On insulators with first-row d³ or high-spin d⁵ ions in our tests, it missed the measured anisotropy by up to 0.35 meV per magnetic atom. On eight of those in the DFT code, second variation missed by up to 0.13 meV, which was half of that crystal's measured value, and gave the wrong sign for one with a tiny anisotropy. r²SCAN has no unique form for spins that can tilt. On 60 random magnets with small cells, in the DFT code but with older PAW data and coarser k-meshes, the spin–orbit part in its multicollinear form, which we trust less, differed from the projected form's by a median of 21%, and had the other sign for 6. In the projected form, second variation came within 10% of self-consistent runs for 56 of the 58 of those that had both."}, "notes": ["These values belong to the calculated collinear order, which may well not be the real one, and another order would have others.", "The anisotropy is for 0 K, and includes the dipolar energy.", "The remaining notes are on the crystal's structure and ground state.", "Without a U, the gap in r²SCAN+rVV10 of a compound with moments on an open d shell can be several times too narrow.", "r²SCAN+rVV10 can choose the wrong magnetic order, or give one to a crystal that really has none."], "caution": "Some of these results are doubtful; see the notes after them.", "structure": {"cell": {"a": 6.705, "b": 8.235, "c": 9.334, "alpha": 82.94, "beta": 85.76, "gamma": 74.68}, "sites": [["Mn", "1a", 0, 0, 0], ["C", "2i", 0.1705, 0.312, 0.5365], ["C", "2i", 0.1747, 0.6238, 0.0137], ["C", "2i", 0.1895, 0.296, 0.3895], ["C", "2i", 0.1935, 0.1686, 0.6345], ["C", "2i", 0.231, 0.0118, 0.5816], ["C", "2i", 0.2402, 0.6789, 0.8667], ["C", "2i", 0.2484, 0.0068, 0.432], ["C", "2i", 0.2526, 0.8577, 0.6796], ["C", "2i", 0.346, 0.5859, 0.7581], ["C", "2i", 0.4647, 0.4065, 0.7564], ["O", "2i", 0.0677, 0.73, 0.0898], ["O", "2i", 0.2281, 0.4635, 0.0596], ["O", "2i", 0.2814, 0.0166, 0.0803], ["O", "2i", 0.4478, 0.3073, 0.8704], ["O", "2i", 0.4257, 0.6329, 0.3534], ["N", "2i", 0.1853, 0.8475, 0.8174], ["N", "2i", 0.2301, 0.1452, 0.3384], ["N", "2i", 0.3482, 0.7015, 0.6409], ["H", "2i", 0.1424, 0.4359, 0.5733], ["H", "2i", 0.1764, 0.4051, 0.3095], ["H", "2i", 0.1848, 0.1784, 0.7493], ["H", "2i", 0.2668, 0.0781, 0.1679], ["H", "2i", 0.2783, 0.8876, 0.3852], ["H", "2i", 0.3199, 0.3911, 0.9798], ["H", "2i", 0.3878, 0.9099, 0.0989], ["H", "2i", 0.4087, 0.6703, 0.5404]], "relaxed_in": "r²SCAN+rVV10", "starting_structure": "a measured one from the Crystallography Open Database"}, "values": {"anisotropy_constant_MJ_per_m3": 0.0018, "anisotropy_energy_meV_per_magnetic_atom": 0.0055, "easy_axis": "[1 −0.13 0.18]", "hard_axis": "[−0.38 −0.38 1]", "direction_is_clear_of_the_known_error": false, "spin_magnetisation_T": 0.12}, "ground_state": {"method": "r²SCAN+rVV10", "program": "dft", "energy_above_hull_meV_per_atom": 169, "magnetic_order": "ferromagnetic", "kind_of_order_is_decided_in_this_method": false}, "notes_on_the_results": {"notes": ["Spin–orbit coupling is added to the collinear state by second variation. In r²SCAN the spin moments within atomic spheres are Mn 4.21 μB. Without spin–orbit coupling, and on a rough k-mesh, the gap is about 1.7 eV.", "The easiest direction comes out as [1 −0.13 0.18]. Spins along [−0.26 1 0.21] cost 0.0055 meV per magnetic atom more, and along [−0.38 −0.38 1], the hardest, 0.0437. The barrier between the first two is K = 0.0018 MJ/m³. K is less than semilocal functionals usually miss by in an insulator, so which direction is easier isn't settled.", "In meV per magnetic atom, the energy along [−0.26 1 0.21] less that along [1 −0.13 0.18] is made of −0.0021 from spin–orbit coupling in second variation and +0.0076 from the dipolar fields between the atoms (without a sample's shape). Half the change in each element's spin–orbit energy is Mn +0.0031, C −0.0003, O −0.0051, N +0.0007, H +0.0000. That splits what two elements cause together equally between them, and would add up to the first part if second order were exact.", "Orbital moments projected on orthogonalised (Löwdin) atomic orbitals are all under 0.002 μB.", "The anisotropy field 2|K|/M would be 0.0382 T and the hardness 0.40, but no field, magnetic hardness or energy product is given as a value, since K's sign isn't settled.", "The dipolar part is summed over the spin density of the run without spin–orbit coupling. It leaves out each atom's field on itself, taking an atom to be all the points that lie nearest to it. With touching spheres as the atoms, it would be +0.0040 meV per magnetic atom, in place of +0.0076.", "In its projected form, r²SCAN sees the spin density only along the direction that is being tested, so a tilt of the spins away from that direction has no exchange field.", "The finest k-mesh has 192 points, with a smearing of 0.05 eV. The directions are compared by their free energies at that smearing. The PAW data and the cutoff, of 594 eV, are the defaults of the DFT code.", "The remaining notes are on the crystal's structure and ground state.", "Its volume ends 7% smaller than in the measured structure from which it began. The calculation leaves out thermal and zero-point expansion.", "The magnetic order is undecided, since the lowest states are too close to rank with confidence."]}, "run_times": {"this_property": ["r²SCAN single point (53 atoms, 24 k-points, spin-polarised): 50 s on 8 vCPUs (Intel Xeon).", "NumPy and SciPy, dipolar sum over the spin density: 76 s on 8 vCPUs (Intel Xeon).", "r²SCAN single point with force-theorem magnetic anisotropy, continued from the converged state, 2 runs (53 atoms, 24 k-points, spin-polarised): 3.7 min and 12 min (192-point k-mesh for the non-self-consistent bands) on 8 vCPUs (Intel Xeon).", "Together these used 2.3 vCPU-hours."]}}